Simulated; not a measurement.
{"formula": "Cs3Ge2Br3Cl4", "space_group": "Imm2", "property": "electric field gradients and quadrupole couplings", "method": {"name": "r²SCAN+rVV10", "program": "dft", "known_error": "In our tests on 74 crystals, 83 quadrupole couplings of various elements lay typically 10% from the measured ones, and within 25% four times in five, though small ones can be far off."}, "notes": ["The gradients are for atoms at rest. Vzz is the tensor's principal value of largest size. A coupling is the size of eQVzz/h, for the isotope's tabulated quadrupole moment Q (Stone, IAEA, INDC(NDS)-0833, 2021). A site's number counts its element's sites in the structure's order.", "The remaining notes are on the crystal's structure and ground state.", "The gap of a halide in r²SCAN+rVV10 is typically 25 to 35% too narrow, by our tests."], "caution": "Some of these results are doubtful; see the notes after them.", "values": {"sites": {"Cs1": {"Vzz_1e21_V_per_m2": 2.2, "asymmetry": 0.83, "isotope": "133Cs", "quadrupole_coupling_size_MHz": 0.182, "highest_NQR_line_MHz": 0.036}, "Cs2": {"Vzz_1e21_V_per_m2": -2.66, "asymmetry": 0.26, "isotope": "133Cs", "quadrupole_coupling_size_MHz": 0.221, "highest_NQR_line_MHz": 0.047}, "Ge": {"Vzz_1e21_V_per_m2": -3.64, "asymmetry": 0.51, "isotope": "73Ge", "quadrupole_coupling_size_MHz": 17.3, "highest_NQR_line_MHz": 2.82}, "Br1": {"Vzz_1e21_V_per_m2": 22.1, "asymmetry": 0.05, "isotope": "79Br", "quadrupole_coupling_size_MHz": 165, "highest_NQR_line_MHz": 82.6}, "Br2": {"Vzz_1e21_V_per_m2": 27.1, "asymmetry": 0.07, "isotope": "79Br", "quadrupole_coupling_size_MHz": 203, "highest_NQR_line_MHz": 101}, "Cl1": {"Vzz_1e21_V_per_m2": 7.62, "asymmetry": 0.03, "Vzz_axis": "along b (towards a neighbouring Ge)", "isotope": "35Cl", "quadrupole_coupling_size_MHz": 15.1, "highest_NQR_line_MHz": 7.53}, "Cl2": {"Vzz_1e21_V_per_m2": 13.7, "asymmetry": 0.06, "Vzz_axis": "along c (towards a neighbouring Ge)", "isotope": "35Cl", "quadrupole_coupling_size_MHz": 27.0, "highest_NQR_line_MHz": 13.5}}}, "structure": {"cell": {"a": 5.465, "b": 28.032, "c": 5.35}, "sites": [["Cs", "2a", 0, 0, 0], ["Cs", "4d", 0, 0.184, 0.0038], ["Ge", "4d", 0, 0.3985, 0.0243], ["Br", "2b", 0, 0.5, -0.0006], ["Br", "4d", 0, 0.0974, 0.499], ["Cl", "4d", 0, 0.306, 0.0183], ["Cl", "4d", 0, 0.4005, 0.4664]], "relaxed_in": "r²SCAN+rVV10", "starting_structure": "a calculated one from the Alexandria database"}, "ground_state": {"method": "r²SCAN+rVV10", "program": "dft", "energy_above_hull_meV_per_atom": 18, "magnetic_order": "none"}, "notes_on_the_results": {"notes": ["By Löwdin's projections, Cl1's p orbital along the axis of Vzz holds 1.70 electrons, and the two across it 1.88 each on average; Cl2's p orbital along the axis of Vzz holds 1.61 electrons, and the two across it 1.88 each on average. These counts move charge from anions to cations, so they compare only between sites with like neighbours, and to about 0.03 electron. In our tests such counts followed large changes of a gradient, but not always those of about 10%.", "Where the asymmetry is near 1, Vzz's sign and axis say little."]}, "run_times": {"this_property": ["r²SCAN+rVV10 single point with electric field gradients (12 atoms, 100 k-points): 60 s on 4 vCPUs (Intel Xeon).", "r²SCAN+rVV10 single point (12 atoms, 100 k-points): 86 s on 4 vCPUs (Intel Xeon).", "Together these used 9.7 vCPU-minutes."]}}